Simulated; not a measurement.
{"formula": "Sr6GaN", "space_group": "C2/m", "property": "Bader charges", "method": {"name": "r²SCAN+rVV10, with Bader's analysis of the density", "program": "our DFT code", "known_error": "In our tests on over 100 crystals, our DFT code's and VASP's mean charges of an element differed by 0.01 e in the median, and by about 0.3 e at most, in perchlorates, where our DFT code's match a calculation with all the electrons."}, "notes": ["Sites are numbered by element in the order of the structure's list, and are given only where an element's atoms differ by 0.05 e or more.", "A Bader charge is not an oxidation state: in a salt it's usually smaller, and in an alloy it also counts how the atoms share the space.", "Our own script averages the atoms' charges, and gives any maximum of the density on a bond between two like atoms of a non-metal or metalloid to those atoms.", "Electrons between the atoms, as in an electride, count as an atom's unless the density has a maximum there.", "The remaining notes are on the crystal's structure and ground state.", "r²SCAN+rVV10 can give a metal moments that are too large, or that the real one lacks, and can choose the wrong order."], "caution": "The crystal's structure or ground state is in some doubt; see the notes after the results.", "values": {"mean_charges_e": {"Sr": 0.79, "Ga": -2.64, "N": -2.08}, "charges_of_unlike_sites_e": {"Sr1": 0.82, "Sr2": 0.77}, "mean_basin_volumes_Å3": {"Sr": 35.9, "Ga": 71.9, "N": 22.7}}, "structure": {"cell": {"a": 7.736, "b": 11.959, "c": 6.937, "beta": 104.91}, "sites": [["Sr", "4i", 0.2364, 0, 0.6713], ["Sr", "8j", 0.1647, 0.3466, 0.7484], ["Ga", "2a", 0, 0, 0], ["N", "2d", 0, 0.5, 0.5]], "relaxed_in": "r²SCAN+rVV10", "starting_structure": "a calculated one from the Alexandria database"}, "ground_state": {"method": "r²SCAN+rVV10", "program": "our DFT code", "energy_above_hull_meV_per_atom": 85, "magnetic_order": "ferromagnetic", "kind_of_order_is_decided_in_this_method": false}, "notes_on_the_results": {"notes": ["The remaining notes are on the crystal's structure and ground state.", "The magnetic order is undecided, since a rougher run with opposed spins, which are slight within the atomic spheres, ended near or below parallel spins and wasn't followed up."]}, "run_times": {"this_property": ["Our DFT code, r²SCAN+rVV10 single point with Bader charges (8 atoms, 7×7×7 k-mesh, spin-polarised): 4.7 min on 16 vCPUs (AMD EPYC)."]}}